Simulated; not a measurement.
{"series": "Al(EtCp)(CH3)2* → Al(EtCp)(CH3)* + CH3* (EtCp is ethylcyclopentadienyl, C7H9), on the clean faces of conductors", "what_changes": "the face", "about": "These values are gathered from the members' own records, and the series may have further members that aren't given here. A pair of members is compared in the methods that have both. The methods disagree on it if two put it in opposite orders, each by more than any stated margin, and it's otherwise too close to tell if one is within that margin. Signs are counted likewise. A percentage is null where the mean size is within the margin. Agreement between methods doesn't show that they're right.", "quantities": [{"quantity": "the reaction's energy, in eV", "methods_and_checks": ["Plane-wave PAW DFT. rev-vdW-DF2 made the structures and vibrations, from starts that learned potentials proposed, and r²SCAN+rVV10, optB88-vdW and RPBE are single points on those structures. optB88-vdW is close kin to rev-vdW-DF2, so their agreement shows little, and RPBE has no dispersion, so it binds large fragments too weakly. A star marks what is adsorbed. Each fragment is alone in its cell on a clean face, where a film that grows is crowded and rough. Energies are electronic, with no zero-point energy unless they say so. Against 9 binding energies of H, O and small molecules on Ru, Rh and Ir, derived from measurements, the mean absolute error was 0.33 eV (29% of the mean size) in rev-vdW-DF2, 0.49 (43%) in r²SCAN+rVV10, 0.33 (29%) in optB88-vdW and 0.29 (25%) in RPBE. In rev-vdW-DF2, all of them were too strong. RPBE's error is mostly that of NH₃ and two alkanes, which it binds too weakly or not at all. In rev-vdW-DF2, 7 differences between them of over 0.2 eV (0.61 on average) were 25% off, and 100% had the right sign. So rev-vdW-DF2 missed our pass mark (0.2 eV and 25%, with differences under 50% off and 85% right in sign). Trends between faces are barely tested. No measured case had a halogen, a precursor or a large ligand, or was on Mo or a compound. In all 26 whole reactions that were checked against tabulated enthalpies (of metal halides, carbonyls and RuO₄), all four methods put the way from the gaseous precursor to the film too far uphill, by a mean 1.6 to 1.9 eV a molecule (47% to 57% of the mean size). Their spread doesn't show this error, and how it's shared among the steps is unknown."], "members": [{"member": "CoAl(110)", "note": "Al(EtCp)(CH3)2* has a ring that lies on the slab, and holds its Al by only one carbon, so it's well on the way to splitting. Al(EtCp)(CH3)* has a ring that lies on the slab, and holds its Al by only one carbon, so it's well on the way to splitting.", "rev-vdW-DF2": -0.43, "r²SCAN+rVV10": -0.52, "optB88-vdW": -0.37, "RPBE": -0.45}, {"member": "IrAl(110)", "note": "Al(EtCp)(CH3)2* has a ring that lies on the slab, and holds its Al by only one carbon, so it's well on the way to splitting. Al(EtCp)(CH3)* has a ring that lies on the slab, and holds its Al by only one carbon, so it's well on the way to splitting.", "rev-vdW-DF2": -0.29, "r²SCAN+rVV10": -0.24, "optB88-vdW": -0.31, "RPBE": -0.48}, {"member": "NiAl(100)", "note": "Al(EtCp)(CH3)2* has a ring that lies on the slab, and holds its Al by only one carbon, so it's well on the way to splitting. Al(EtCp)(CH3)* has a ring that lies on the slab, and holds its Al by only one carbon, so it's well on the way to splitting.", "rev-vdW-DF2": -0.26, "r²SCAN+rVV10": -0.12, "optB88-vdW": -0.3, "RPBE": -0.38}, {"member": "NiAl(110)", "note": "Al(EtCp)(CH3)2* has a ring that lies on the slab, and holds its Al by only one carbon, so it's well on the way to splitting.", "rev-vdW-DF2": -0.01, "r²SCAN+rVV10": 0.04, "optB88-vdW": -0.1, "RPBE": -0.38}, {"member": "Ni₂Al₃(10-11)", "note": "Al(EtCp)(CH3)2* has a ring that lies on the slab, and holds its Al by only one carbon, so it's well on the way to splitting. Al(EtCp)(CH3)* has a ring that lies on the slab, and holds its Al by only one carbon, so it's well on the way to splitting.", "rev-vdW-DF2": -0.18, "r²SCAN+rVV10": -0.11, "optB88-vdW": -0.22, "RPBE": -0.22}, {"member": "RuAl(100)", "note": "Al(EtCp)(CH3)2* has a ring that lies on the slab, and holds its Al by only one carbon, so it's well on the way to splitting.", "rev-vdW-DF2": 0.16, "r²SCAN+rVV10": 0.22, "optB88-vdW": 0.15, "RPBE": 0.12}, {"member": "RuAl(110)", "note": "Al(EtCp)(CH3)2* has a ring that lies on the slab, and holds its Al by only one carbon, so it's well on the way to splitting. Al(EtCp)(CH3)* has a ring that lies on the slab, and holds its Al by only one carbon, so it's well on the way to splitting.", "rev-vdW-DF2": -0.16, "r²SCAN+rVV10": -0.13, "optB88-vdW": -0.1, "RPBE": -0.24}], "agreement": {"margin": 0.05, "all methods but RPBE": {"on_each_member's_sign": {"agree": 6, "disagree": 0, "too_close_to_tell": 1}, "on_each_pair's_order": {"agree": 16, "disagree": 0, "too_close_to_tell": 5}}, "all methods": {"on_each_member's_sign": {"agree": 6, "disagree": 0, "too_close_to_tell": 1}, "on_each_pair's_order": {"agree": 13, "disagree": 2, "too_close_to_tell": 6}}, "r²SCAN+rVV10 against rev-vdW-DF2": {"on_each_member's_sign": {"agree": 6, "disagree": 0, "too_close_to_tell": 1}, "on_each_pair's_order": {"agree": 17, "disagree": 0, "too_close_to_tell": 4}, "mean_difference": 0.0443, "mean_absolute_difference_as_percent_of_the_mean_size": 32.9, "mean_absolute_difference_in_changes_between_members_as_percent_of_their_mean_size": 32.1}, "optB88-vdW against rev-vdW-DF2": {"on_each_member's_sign": {"agree": 6, "disagree": 0, "too_close_to_tell": 1}, "on_each_pair's_order": {"agree": 18, "disagree": 0, "too_close_to_tell": 3}, "mean_difference": -0.0114, "mean_absolute_difference_as_percent_of_the_mean_size": 21.5, "mean_absolute_difference_in_changes_between_members_as_percent_of_their_mean_size": 28.0}, "RPBE against rev-vdW-DF2": {"on_each_member's_sign": {"agree": 6, "disagree": 0, "too_close_to_tell": 1}, "on_each_pair's_order": {"agree": 15, "disagree": 2, "too_close_to_tell": 4}, "mean_difference": -0.123, "mean_absolute_difference_as_percent_of_the_mean_size": 57.7, "mean_absolute_difference_in_changes_between_members_as_percent_of_their_mean_size": 58.8}}}, {"quantity": "the barrier, as the rise from the reactants to the highest of them, the top and the products, in eV", "methods_and_checks": ["Plane-wave PAW DFT. rev-vdW-DF2 made the structures and vibrations, from starts that learned potentials proposed, and r²SCAN+rVV10, optB88-vdW and RPBE are single points on those structures. optB88-vdW is close kin to rev-vdW-DF2, so their agreement shows little, and RPBE has no dispersion, so it binds large fragments too weakly. A star marks what is adsorbed. Each fragment is alone in its cell on a clean face, where a film that grows is crowded and rough. Energies are electronic, with no zero-point energy unless they say so. Against 15 barriers of small molecules on Ru, Rh, Ir and NiAl, derived from measurements (three are those of functionals that match molecular beams, one of them RPBE), the mean absolute error was 0.41 eV (46% of the mean size) in rev-vdW-DF2, 0.50 (55%) in r²SCAN+rVV10, 0.35 (39%) in optB88-vdW and 0.16 (18%) in RPBE. On average rev-vdW-DF2 put the 7 from the gas 0.56 eV (77%) too low, the 5 splittings on the surface 0.29 eV (31%) too low and the 3 recombinations 0.28 eV (22%) too high. In rev-vdW-DF2, 29 differences between them of over 0.2 eV (0.87 on average) were 58% off, and 86% had the right sign. So rev-vdW-DF2 missed our pass mark (0.2 eV and 25%, with differences under 50% off and 85% right in sign). RPBE met it. Trends between faces are barely tested. No measured case had a halogen, a precursor or a large ligand, or was on Mo or a silicide. In all 26 whole reactions that were checked against tabulated enthalpies (of metal halides, carbonyls and RuO₄), all four methods put the way from the gaseous precursor to the film too far uphill, by a mean 1.6 to 1.9 eV a molecule (47% to 57% of the mean size). Their spread doesn't show this error, and how it's shared among the steps is unknown."], "members": [{"member": "CoAl(110)", "note": "On the lowest proposed path DFT found no saddle, and its start relaxed straight to the products. Al(EtCp)(CH3)2* has a ring that lies on the slab, and holds its Al by only one carbon, so it's well on the way to splitting. Al(EtCp)(CH3)* has a ring that lies on the slab, and holds its Al by only one carbon, so it's well on the way to splitting. The top had the program's warning on its electronic state: unconfirmed nonmagnetic state.", "rev-vdW-DF2": 0.0, "r²SCAN+rVV10": 0.0, "optB88-vdW": 0.0, "RPBE": 0.0}, {"member": "IrAl(110)", "note": "Al(EtCp)(CH3)2* has a ring that lies on the slab, and holds its Al by only one carbon, so it's well on the way to splitting. Al(EtCp)(CH3)* has a ring that lies on the slab, and holds its Al by only one carbon, so it's well on the way to splitting.", "rev-vdW-DF2": 0.31, "r²SCAN+rVV10": 0.25, "optB88-vdW": 0.36, "RPBE": 0.31}, {"member": "NiAl(100)", "note": "Al(EtCp)(CH3)2* has a ring that lies on the slab, and holds its Al by only one carbon, so it's well on the way to splitting. Al(EtCp)(CH3)* has a ring that lies on the slab, and holds its Al by only one carbon, so it's well on the way to splitting.", "rev-vdW-DF2": 0.48, "r²SCAN+rVV10": 0.52, "optB88-vdW": 0.48, "RPBE": 0.5}, {"member": "NiAl(110)", "note": "Al(EtCp)(CH3)2* has a ring that lies on the slab, and holds its Al by only one carbon, so it's well on the way to splitting.", "rev-vdW-DF2": 0.17, "r²SCAN+rVV10": 0.41, "optB88-vdW": 0.0, "RPBE": 0.0}, {"member": "Ni₂Al₃(10-11)", "note": "The saddle's mode hardly changes the reacting Al–C distance, so it's mainly another motion, such as a turn, a slide or an approach to the slab. Further bonds part past its top. Al(EtCp)(CH3)2* has a ring that lies on the slab, and holds its Al by only one carbon, so it's well on the way to splitting. Al(EtCp)(CH3)* has a ring that lies on the slab, and holds its Al by only one carbon, so it's well on the way to splitting. On a rigid slab the saddle has no imaginary mode, so its lowest one is left out of the rates.", "rev-vdW-DF2": 0.19, "r²SCAN+rVV10": 0.23, "optB88-vdW": 0.17, "RPBE": 0.18}, {"member": "RuAl(100)", "note": "Al(EtCp)(CH3)2* has a ring that lies on the slab, and holds its Al by only one carbon, so it's well on the way to splitting.", "optB88-vdW": 0.92, "RPBE": 0.8}, {"member": "RuAl(110)", "note": "Al(EtCp)(CH3)2* has a ring that lies on the slab, and holds its Al by only one carbon, so it's well on the way to splitting. Al(EtCp)(CH3)* has a ring that lies on the slab, and holds its Al by only one carbon, so it's well on the way to splitting.", "rev-vdW-DF2": 0.0, "r²SCAN+rVV10": 0.05, "optB88-vdW": 0.0, "RPBE": 0.0}]}]}